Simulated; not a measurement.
{"formula": "TbNi4Au", "space_group": "F-43m", "property": "magnetic moments under pressure", "method": {"name": "r²SCAN, from cells of slightly less and more volume with the shape and atoms relaxed, at 0 K", "program": "our DFT code", "known_error": "In our tests of r²SCAN on three strongly magnetic metals, the net moment's fall with pressure was within 12% of the measured one in two of them, but three times too small in YFe₂, and in 29 crystals whose d ln m/d ln V was 1 or more, another meta-GGA found no magnetic order in half, and typically differed by a factor of two in the rest; none of those tests used our PAW files with 4f in the core."}, "notes": ["The values leave out spin–orbit coupling.", "The remaining notes are on the crystal's structure and ground state.", "Tb is calculated as trivalent, with its 4f electrons held in the core, so their moment and levels are left out. Its PAW file is pslibrary's, regenerated with an added f projector that was set by agreement with VASP.", "The ground state's values with spin–orbit coupling are our DFT code's without it, plus the changes that VASP finds in r²SCAN, since our DFT code can't add it with our PAW files that hold 4f electrons in the core."], "caution": "The crystal's structure or ground state is in some doubt; see the notes after the results.", "values": {"log_moment_slope_with_log_volume": 1.7, "hydrostatic_bulk_modulus_GPa": 160}, "structure": {"cell": {"a": 6.924}, "sites": [["Tb", "4a", 0, 0, 0], ["Ni", "16e", 0.6241, 0.6241, 0.6241], ["Au", "4c", 0.25, 0.25, 0.25]], "relaxed_in": "r²SCAN", "starting_structure": "a calculated one from the Materials Project"}, "ground_state": {"method": "r²SCAN", "program": "our DFT code", "energy_above_hull_meV_per_atom": 27, "magnetic_order_without_4f_moments": "ferromagnetic"}, "notes_on_the_results": {"notes": ["With 2% less and more volume (steps of 0.02 in ln V), and the shape and atoms relaxed, in the same magnetic order, the pressure changes by +3.35 and −3.06 GPa, which is a bulk modulus of 160 GPa.", "The integral of the spin density's size, which is 0.34 μB per atom, changes by −3.75% when squeezed and by +3.06% when stretched, so d ln m/d ln V is 1.70. The net moment changes by −0.041 and +0.030 μB per formula unit.", "The remaining notes are on the crystal's structure and ground state.", "Learned potentials relaxed some other structures of this formula and put them higher, and DFT didn't calculate them, so one may still be lower.", "DFT often gives a metal weak moments, outside its 4f shells, that the real one lacks, so this one's may not be real."]}, "run_times": {"this_property": ["Our DFT code, r²SCAN relaxation in a fixed cell, 3 runs (6 atoms, 10×10×10 k-mesh, spin-polarised): from 11 s (1 step) to 15 s (3 steps) on 16 vCPUs (AMD EPYC), summing to 40 s."]}}